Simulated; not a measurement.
{"subject": "A step of wet etching: the Si–N bond of Si(NHSiH₃)(NH₂)₂–NHSiH₃, attacked in water by H₃PO₄ with H₃O⁺, with 3 further water molecules", "context": "The cluster is a free molecule that stands for one site of silicon nitride, with no lattice to hold it. The etchant is met in hot phosphoric acid. Clusters and etchants are crossed systematically, so this needn't be a workable etch, and one step's rate isn't a film's etch rate.", "cluster_smiles": "N[Si:1](N)(N[SiH3])[NH:2][SiH3]", "etchant_smiles": "[OH:3]P(O)(O)=O.[OH3+]", "numbered_atoms": "1 is the centre, 2 leaves it, and 3 or an atom like it attacks. Protons on N, O, S and halogens are free to move, so the names are of the starting forms.", "total_charge": 1, "method": {"search": "A learned potential (OrbMol-v2), with a correction for the solvent that we fitted to DFT, searched at random for the complexes, intermediates and saddles, with protons passing directly or by way of the other molecules. It kept only paths on which the named etchant breaks the named bond, though a water may bind the centre too, and which leave the cluster's other bonds whole. So an attack by another of the molecules, on another bond or on a capping group may be faster. Most of that search ran on a quicker network that we taught to copy the potential, which then refined the lowest. All structures are closed shells, so no path by way of radicals, or of the solid's own electrons and holes, was searched.", "structures_and_vibrations": "B3LYP-D4 in PySCF, in a C-PCM continuum of water with SMD's radii (but at least 2 Å for metals), then converged the lowest candidates, followed each saddle downhill to both its ends by relaxations in short steps, and gave the vibrations, by differences of its forces. Its basis is def2-SVP on H to F, and def2-TZVP on heavier atoms without the main groups' f functions, with diffuse functions on N, chalcogens and halogens. Every structure, vibration and energy here is from DFT or beyond. ", "energies": "Final energies are single points by PySCF, in the def2-TZVPD basis with density fitting, in SMD's continuum of water at 25 °C, with SMD18's radii for Br and I and at least 2 Å for each metal. Elements past Kr have def2's scalar-relativistic core potentials, and there is no other relativity, no spin–orbit coupling and no counterpoise correction. The second continuum is C-PCM, with 1.2 times the van der Waals radii (1.32 Å for H, and at least 2.4 Å for metals) and no surface tensions. The values in a vacuum are on the same structures. There most ions with two or more negative charges don't bind their last electrons, which only the basis holds in. CCSD(T) is a composite estimate of its basis limit in a vacuum, with ωB97M-V's solvation energy added: Hartree–Fock in quadruple zeta, MP2's correlation extrapolated from triple and quadruple zeta (both by PySCF), and Psi4's DLPNO-CCSD(T) less its local MP2 in triple zeta, with its normal cut-offs, but for a tight one on pairs and looser ones on triples. The bases are jun-cc-pV(n+d)Z for H, B to F and Al to Cl, cc-pwCVnZ for the d block, and aug-cc-pwCVnZ less its highest diffuse shell for the heavier p block, with core potentials from Cu on. The d block's outer cores and the heavier p block's d shells are correlated, and other cores are frozen. On 14 small reactions of ours, the local approximation was 0.014 eV (0.6% of their mean size) from canonical CCSD(T) on average, and at most 0.04 eV (3%), and bound every complex a little too weakly.", "charges_and_bond_orders": "Charges, Wiberg's bond orders (both in intrinsic atomic orbitals) and frontier levels are ωB97M-V's in SMD. Atoms are numbered by their lines in that point's own structure, and angles are in degrees.", "free_energies": "A free energy adds to each method's energy the zero-point and thermal terms of a rigid rotor and harmonic oscillator, with Grimme's free-rotor entropy for soft modes, at 1 mol/L. Each state is the lowest arrangement that was found for it, with no symmetry number or entropy of conformers, so values are for one bond. Changes of conformer and of hydrogen bonds, the moves of protons away from an intermediate's centre or within the reactants' and products' complexes, and a metal's uptake of water are all taken to be fast.", "barriers_and_rates": "The barrier is the largest rise in free energy along the path, from the separate reactants, their complex, or any intermediate that is reached before that rise's top. B3LYP-D4, with estimated thermal terms, judges which minima off the path are so reached. But where such a minimum seemed deep enough to raise the barrier, and its way in lay within about 30 kJ/mol of that top, ωB97M-V at 25 °C settles it for all methods. Every method's barrier is along the path that is lowest by ωB97M-V, which needn't be its own lowest. Rates are Eyring's, with no tunnelling or recrossing. The continuum is that of pure water at 25 °C at every temperature, which is a rough stand-in for a hot or concentrated bath, and its own entropy is counted in the energy. Bringing molecules together costs a gas's entropy here, so a barrier from the separate reactants probably grows too fast with temperature, by roughly 15 kJ/mol in 100 K, and these rates give no reliable activation energy."}, "known_errors": "These calculations missed their check against measurements, in every method. On 31 measured rates of molecules in water, ωB97M-V's barriers are 13 kJ/mol (17%) off on average, which is over a hundredfold in rate. It orders 49 of 53 clearly different pairs of molecules' rates rightly, but its differences are about as far off as the measured ones are large. Against 19 etch rates of Si, Ge and their compounds, each taken as one site's barrier, it's 27 kJ/mol (30%) off, and orders only 16 of 21 clear pairs rightly, so it doesn't predict selectivities. Its 22 activation energies are 30 kJ/mol (51%) too low on average. No molecule tested an oxidation, fluoride's attack on Si, or any bond of Si or Ge but Si–O, and nothing tested HfO₂, ZrO₂, a low-k film or any III–V compound but AlN. For Si–N bonds, ωB97M-V's barriers are 38 kJ/mol (40%) too low on average against six etch rates of silicon nitride, and they wrongly make it faster than silica in dilute HF. In our own tests, three new searches in place of the one, with an earlier and less thorough way of following them up, moved 102 barriers by 4 kJ/mol (6%) on average, 13 of them by over 10, and by at most 26. Converging and vibrating the structures again in a triple-zeta basis on every atom moved 21 smaller cases' barriers by 1.2 kJ/mol (1.4%) on average, and by at most 4. The forces leave out the grid's response. Adding it, on a finer grid, moved 34 structures' free energies by 0.3 kJ/mol on average (0.4% of a typical barrier), and by at most 3.", "separate_reactants": {"about": "The zero of every level is the cluster alone at 1 mol/L, and the etchant together with its waters at 1 mol/L, each in the continuum. That leaves out the coming together of H₃PO₄ and H₃O⁺ from a dilute bath, whose free energy is +10 kJ/mol by ωB97M-V at 1 mol/L, from three waters round each. The etchant's waters are arranged as in a further search, for forms with fewer hydrogen bonds, whose softer vibrations lower the free energy. ", "cluster": {"centre": "Si2", "centre's_charge": 1.74, "centre's_neighbours": [{"atoms": "Si2–N6", "group": "NH(Si), which leaves", "length_ang": 1.727, "bond_order": 0.76, "charge": -1.2, "hydrogen_bonds_accepted": 0}, {"atoms": "Si2–N1", "group": "NH₂", "length_ang": 1.717, "bond_order": 0.82, "charge": -1.05, "hydrogen_bonds_accepted": 0, "angle_from_the_leaving_atom": 105}, {"atoms": "Si2–N3", "group": "NH₂", "length_ang": 1.723, "bond_order": 0.78, "charge": -1.05, "hydrogen_bonds_accepted": 0, "angle_from_the_leaving_atom": 103}, {"atoms": "Si2–N4", "group": "NH(Si)", "length_ang": 1.727, "bond_order": 0.76, "charge": -1.2, "hydrogen_bonds_accepted": 0, "angle_from_the_leaving_atom": 118}], "highest_filled_eV": -9.36, "lowest_empty_eV": 0.837}, "etchant_with_its_waters": {"molecules": "H₄PO₄⁺ + 4 H₂O", "highest_filled_eV": -12.009, "imaginary_modes_counted_as_real_per_cm": ["22i"]}}, "mechanism": "associative: the centre takes a new group, and the bond breaks afterwards", "lowest_path_found": [{"point": "the reactants' complex", "molecules": "Si₃H₁₄N₄²⁺ + H₂PO₄⁻ + 4 H₂O", "free_energy_at_25_C_kJ_per_mol": {"ωB97M-V": -16.1, "PBE0-D3(BJ)": -29.4, "r²SCAN-D4": -22.1, "LC-ωPBE-D3(BJ)": -22.3, "ωB97M-V in C-PCM": -5.6}, "energy_without_thermal_terms_by_ωB97M-V_kJ_per_mol": -119.3, "centre": "Si2", "centre's_charge": 1.8, "centre's_neighbours": [{"atoms": "Si2–N6", "group": "NH(Si), which leaves", "length_ang": 1.675, "bond_order": 0.9, "charge": -1.18, "hydrogen_bonds_accepted": 0}, {"atoms": "Si2–N1", "group": "NH₃", "length_ang": 1.809, "bond_order": 0.61, "charge": -0.81, "hydrogen_bonds_accepted": 0, "angle_from_the_leaving_atom": 106}, {"atoms": "Si2–N3", "group": "NH₃", "length_ang": 1.812, "bond_order": 0.61, "charge": -0.81, "hydrogen_bonds_accepted": 0, "angle_from_the_leaving_atom": 112}, {"atoms": "Si2–N4", "group": "NH(Si)", "length_ang": 1.68, "bond_order": 0.9, "charge": -1.17, "hydrogen_bonds_accepted": 0, "angle_from_the_leaving_atom": 116}]}, {"point": "saddle 1", "what": "Between the two ends of its descents, Si2–O12 forms.", "unstable_mode_per_cm": "81i", "that_mode_mostly_changes": ["Si2–O12"], "free_energy_at_25_C_kJ_per_mol": {"ωB97M-V": -6.5, "PBE0-D3(BJ)": -9.6, "r²SCAN-D4": -6.4, "LC-ωPBE-D3(BJ)": -8.3, "ωB97M-V in C-PCM": 7.3}, "energy_without_thermal_terms_by_ωB97M-V_kJ_per_mol": -120.8, "centre": "Si2", "centre's_charge": 1.76, "centre's_neighbours": [{"atoms": "Si2–N6", "group": "NH(Si), which leaves", "length_ang": 1.686, "bond_order": 0.9, "charge": -1.15, "hydrogen_bonds_accepted": 0}, {"atoms": "Si2–N1", "group": "NH₃", "length_ang": 1.831, "bond_order": 0.59, "charge": -0.79, "hydrogen_bonds_accepted": 0, "angle_from_the_leaving_atom": 118}, {"atoms": "Si2–N3", "group": "NH₃", "length_ang": 1.828, "bond_order": 0.6, "charge": -0.78, "hydrogen_bonds_accepted": 0, "angle_from_the_leaving_atom": 121}, {"atoms": "Si2–N4", "group": "NH(Si)", "length_ang": 1.722, "bond_order": 0.8, "charge": -1.19, "hydrogen_bonds_accepted": 0, "angle_from_the_leaving_atom": 104}, {"atoms": "Si2–O12", "group": "O(P)", "length_ang": 2.368, "bond_order": 0.18, "charge": -1.02, "hydrogen_bonds_accepted": 1, "angle_from_the_leaving_atom": 78}]}, {"point": "intermediate 1", "what": "an adduct", "molecules": "Si₃H₁₆PN₄O₄⁺ + 4 H₂O", "free_energy_at_25_C_kJ_per_mol": {"ωB97M-V": -75.2, "PBE0-D3(BJ)": -81.8, "r²SCAN-D4": -79.8, "LC-ωPBE-D3(BJ)": -81.7, "ωB97M-V in C-PCM": -68.1}, "energy_without_thermal_terms_by_ωB97M-V_kJ_per_mol": -185.5, "centre": "Si2", "centre's_charge": 1.74, "centre's_neighbours": [{"atoms": "Si2–N6", "group": "NH(Si), which leaves", "length_ang": 1.722, "bond_order": 0.8, "charge": -1.18, "hydrogen_bonds_accepted": 0}, {"atoms": "Si2–N1", "group": "NH₃", "length_ang": 1.964, "bond_order": 0.46, "charge": -0.76, "hydrogen_bonds_accepted": 0, "angle_from_the_leaving_atom": 93}, {"atoms": "Si2–N3", "group": "NH₃", "length_ang": 1.973, "bond_order": 0.46, "charge": -0.76, "hydrogen_bonds_accepted": 0, "angle_from_the_leaving_atom": 91}, {"atoms": "Si2–N4", "group": "NH(Si)", "length_ang": 1.726, "bond_order": 0.8, "charge": -1.17, "hydrogen_bonds_accepted": 0, "angle_from_the_leaving_atom": 126}, {"atoms": "Si2–O12", "group": "O(P)", "length_ang": 1.702, "bond_order": 0.59, "charge": -0.97, "hydrogen_bonds_accepted": 0, "angle_from_the_leaving_atom": 118}]}, {"point": "saddle 2", "what": "Between the two ends of its descents, H30 moves from O15 to N6.", "unstable_mode_per_cm": "981i", "that_mode_mostly_changes": ["N6–H30", "O15–H30"], "free_energy_at_25_C_kJ_per_mol": {"ωB97M-V": -43.8, "PBE0-D3(BJ)": -57.6, "r²SCAN-D4": -54.7, "LC-ωPBE-D3(BJ)": -57.8, "ωB97M-V in C-PCM": -33.1}, "energy_without_thermal_terms_by_ωB97M-V_kJ_per_mol": -148.9, "centre": "Si2", "centre's_charge": 1.74, "centre's_neighbours": [{"atoms": "Si2–N6", "group": "NH(Si), which leaves", "length_ang": 1.803, "bond_order": 0.65, "charge": -1.05, "hydrogen_bonds_accepted": 1}, {"atoms": "Si2–N1", "group": "NH₃", "length_ang": 1.98, "bond_order": 0.46, "charge": -0.77, "hydrogen_bonds_accepted": 0, "angle_from_the_leaving_atom": 89}, {"atoms": "Si2–N3", "group": "NH₃", "length_ang": 1.849, "bond_order": 0.58, "charge": -0.79, "hydrogen_bonds_accepted": 0, "angle_from_the_leaving_atom": 116}, {"atoms": "Si2–N4", "group": "NH(Si)", "length_ang": 1.704, "bond_order": 0.86, "charge": -1.16, "hydrogen_bonds_accepted": 0, "angle_from_the_leaving_atom": 125}, {"atoms": "Si2–O12", "group": "O(P)", "length_ang": 1.747, "bond_order": 0.54, "charge": -0.98, "hydrogen_bonds_accepted": 0, "angle_from_the_leaving_atom": 89}], "other_changing_bonds": [{"atoms": "N6–H30", "length_ang": 1.299, "bond_order": 0.42}, {"atoms": "O15–H30", "length_ang": 1.225, "bond_order": 0.42}]}, {"point": "intermediate 2", "what": "an adduct", "molecules": "Si₃H₁₆PN₄O₄⁺ + 4 H₂O", "free_energy_at_25_C_kJ_per_mol": {"ωB97M-V": -58.6, "PBE0-D3(BJ)": -67.5, "r²SCAN-D4": -64.5, "LC-ωPBE-D3(BJ)": -70.1, "ωB97M-V in C-PCM": -43.6}, "energy_without_thermal_terms_by_ωB97M-V_kJ_per_mol": -173.3, "note": "It's the same molecule as intermediate 5, but for its conformer and any protons away from the centre, with a like group named as the one that leaves. So no saddle need be crossed between them.", "centre": "Si2", "centre's_charge": 1.75, "centre's_neighbours": [{"atoms": "Si2–N6", "group": "NH₂(Si), which leaves", "length_ang": 1.842, "bond_order": 0.57, "charge": -0.97, "hydrogen_bonds_accepted": 0}, {"atoms": "Si2–N1", "group": "NH₃", "length_ang": 1.951, "bond_order": 0.48, "charge": -0.76, "hydrogen_bonds_accepted": 0, "angle_from_the_leaving_atom": 90}, {"atoms": "Si2–N3", "group": "NH₃", "length_ang": 1.959, "bond_order": 0.47, "charge": -0.76, "hydrogen_bonds_accepted": 0, "angle_from_the_leaving_atom": 89}, {"atoms": "Si2–N4", "group": "NH(Si)", "length_ang": 1.704, "bond_order": 0.86, "charge": -1.16, "hydrogen_bonds_accepted": 0, "angle_from_the_leaving_atom": 119}, {"atoms": "Si2–O12", "group": "O(P)", "length_ang": 1.655, "bond_order": 0.69, "charge": -0.98, "hydrogen_bonds_accepted": 0, "angle_from_the_leaving_atom": 113}], "imaginary_modes_counted_as_real_per_cm": ["15i"]}, {"point": "saddle 3", "what": "Between the two ends of its descents, H29 moves from N3 to O13.", "unstable_mode_per_cm": "787i", "that_mode_mostly_changes": ["N3–H29", "O13–H29"], "free_energy_at_25_C_kJ_per_mol": {"ωB97M-V": -37.4, "PBE0-D3(BJ)": -50.9, "r²SCAN-D4": -51.6, "LC-ωPBE-D3(BJ)": -49.6, "ωB97M-V in C-PCM": -20.9}, "energy_without_thermal_terms_by_ωB97M-V_kJ_per_mol": -150.7, "centre": "Si2", "centre's_charge": 1.75, "centre's_neighbours": [{"atoms": "Si2–N6", "group": "NH₂(Si), which leaves", "length_ang": 2.003, "bond_order": 0.43, "charge": -0.92, "hydrogen_bonds_accepted": 0}, {"atoms": "Si2–N1", "group": "NH₃", "length_ang": 1.939, "bond_order": 0.48, "charge": -0.77, "hydrogen_bonds_accepted": 0, "angle_from_the_leaving_atom": 176}, {"atoms": "Si2–N3", "group": "NH₂", "length_ang": 1.788, "bond_order": 0.68, "charge": -0.91, "hydrogen_bonds_accepted": 1, "angle_from_the_leaving_atom": 88}, {"atoms": "Si2–N4", "group": "NH(Si)", "length_ang": 1.716, "bond_order": 0.82, "charge": -1.17, "hydrogen_bonds_accepted": 0, "angle_from_the_leaving_atom": 90}, {"atoms": "Si2–O12", "group": "O(P)", "length_ang": 1.66, "bond_order": 0.67, "charge": -0.98, "hydrogen_bonds_accepted": 0, "angle_from_the_leaving_atom": 89}], "other_changing_bonds": [{"atoms": "N3–H29", "length_ang": 1.362, "bond_order": 0.37}, {"atoms": "O13–H29", "length_ang": 1.171, "bond_order": 0.47}]}, {"point": "intermediate 3", "what": "an adduct", "molecules": "Si₃H₁₆PN₄O₄⁺ + 4 H₂O", "free_energy_at_25_C_kJ_per_mol": {"ωB97M-V": -54.3, "PBE0-D3(BJ)": -59.3, "r²SCAN-D4": -56.7, "LC-ωPBE-D3(BJ)": -62.5, "ωB97M-V in C-PCM": -42.3}, "energy_without_thermal_terms_by_ωB97M-V_kJ_per_mol": -166.8, "centre": "Si2", "centre's_charge": 1.73, "centre's_neighbours": [{"atoms": "Si2–N6", "group": "NH₂(Si), which leaves", "length_ang": 1.968, "bond_order": 0.46, "charge": -0.94, "hydrogen_bonds_accepted": 0}, {"atoms": "Si2–N1", "group": "NH₃", "length_ang": 1.979, "bond_order": 0.45, "charge": -0.75, "hydrogen_bonds_accepted": 0, "angle_from_the_leaving_atom": 174}, {"atoms": "Si2–N3", "group": "NH₂", "length_ang": 1.729, "bond_order": 0.81, "charge": -1.0, "hydrogen_bonds_accepted": 1, "angle_from_the_leaving_atom": 91}, {"atoms": "Si2–N4", "group": "NH(Si)", "length_ang": 1.718, "bond_order": 0.81, "charge": -1.17, "hydrogen_bonds_accepted": 0, "angle_from_the_leaving_atom": 92}, {"atoms": "Si2–O12", "group": "O(P)", "length_ang": 1.694, "bond_order": 0.59, "charge": -0.97, "hydrogen_bonds_accepted": 0, "angle_from_the_leaving_atom": 87}]}, {"point": "saddle 4", "what": "Between the two ends of its descents, Si2–N6 breaks.", "unstable_mode_per_cm": "87i", "that_mode_mostly_changes": ["Si2–N6"], "free_energy_at_25_C_kJ_per_mol": {"ωB97M-V": -38.1, "PBE0-D3(BJ)": -40.4, "r²SCAN-D4": -38.2, "LC-ωPBE-D3(BJ)": -40.9, "ωB97M-V in C-PCM": -30.5}, "energy_without_thermal_terms_by_ωB97M-V_kJ_per_mol": -136.1, "centre": "Si2", "centre's_charge": 1.8, "centre's_neighbours": [{"atoms": "Si2–N6", "group": "NH₂(Si), which leaves", "length_ang": 2.717, "bond_order": 0.12, "charge": -1.0, "hydrogen_bonds_accepted": 0}, {"atoms": "Si2–N1", "group": "NH₂", "length_ang": 1.697, "bond_order": 0.86, "charge": -1.01, "hydrogen_bonds_accepted": 1, "angle_from_the_leaving_atom": 78}, {"atoms": "Si2–N3", "group": "NH₃", "length_ang": 1.856, "bond_order": 0.55, "charge": -0.78, "hydrogen_bonds_accepted": 0, "angle_from_the_leaving_atom": 167}, {"atoms": "Si2–N4", "group": "NH(Si)", "length_ang": 1.691, "bond_order": 0.82, "charge": -1.19, "hydrogen_bonds_accepted": 0, "angle_from_the_leaving_atom": 87}, {"atoms": "Si2–O12", "group": "O(P)", "length_ang": 1.64, "bond_order": 0.69, "charge": -0.96, "hydrogen_bonds_accepted": 0, "angle_from_the_leaving_atom": 76}], "other_imaginary_modes_counted_as_real_per_cm": ["9i"]}, {"point": "the products' complex", "molecules": "Si₂H₁₂PN₃O₅ + SiH₆N⁺ + 3 H₂O", "free_energy_at_25_C_kJ_per_mol": {"ωB97M-V": -112.4, "PBE0-D3(BJ)": -116.3, "r²SCAN-D4": -115.4, "LC-ωPBE-D3(BJ)": -119.5, "ωB97M-V in C-PCM": -102.1}, "energy_without_thermal_terms_by_ωB97M-V_kJ_per_mol": -220.3, "centre": "Si2", "centre's_charge": 1.79, "centre's_neighbours": [{"atoms": "Si2–N6", "group": "NH₃(Si), which leaves", "length_ang": 4.705, "bond_order": 0, "charge": -0.8, "hydrogen_bonds_accepted": 0}, {"atoms": "Si2–N1", "group": "NH₃", "length_ang": 1.86, "bond_order": 0.53, "charge": -0.79, "hydrogen_bonds_accepted": 0}, {"atoms": "Si2–N3", "group": "NH₃", "length_ang": 1.994, "bond_order": 0.44, "charge": -0.77, "hydrogen_bonds_accepted": 0}, {"atoms": "Si2–N4", "group": "NH(Si)", "length_ang": 1.708, "bond_order": 0.83, "charge": -1.17, "hydrogen_bonds_accepted": 0}, {"atoms": "Si2–O10", "group": "O(P)", "length_ang": 1.742, "bond_order": 0.55, "charge": -0.99, "hydrogen_bonds_accepted": 0}, {"atoms": "Si2–O16", "group": "OH", "length_ang": 1.667, "bond_order": 0.73, "charge": -0.87, "hydrogen_bonds_accepted": 1}]}], "other_minima": [{"point": "intermediate 4", "what": "an adduct", "molecules": "Si₃H₁₆N₄O²⁺ + H₂PO₄⁻ + 3 H₂O", "free_energy_at_25_C_kJ_per_mol": {"ωB97M-V": -26.5, "PBE0-D3(BJ)": -37.8, "r²SCAN-D4": -36.8, "LC-ωPBE-D3(BJ)": -36.1, "ωB97M-V in C-PCM": -15.3}, "energy_without_thermal_terms_by_ωB97M-V_kJ_per_mol": -145.3, "centre": "Si2", "centre's_charge": 1.74, "centre's_neighbours": [{"atoms": "Si2–N6", "group": "NH(Si), which leaves", "length_ang": 1.707, "bond_order": 0.85, "charge": -1.16, "hydrogen_bonds_accepted": 0}, {"atoms": "Si2–N1", "group": "NH₃", "length_ang": 1.984, "bond_order": 0.46, "charge": -0.77, "hydrogen_bonds_accepted": 0, "angle_from_the_leaving_atom": 91}, {"atoms": "Si2–N3", "group": "NH₃", "length_ang": 1.859, "bond_order": 0.57, "charge": -0.78, "hydrogen_bonds_accepted": 0, "angle_from_the_leaving_atom": 118}, {"atoms": "Si2–N4", "group": "NH(Si)", "length_ang": 1.749, "bond_order": 0.75, "charge": -1.15, "hydrogen_bonds_accepted": 1, "angle_from_the_leaving_atom": 126}, {"atoms": "Si2–O16", "group": "OH₂", "length_ang": 1.819, "bond_order": 0.47, "charge": -0.73, "hydrogen_bonds_accepted": 0, "angle_from_the_leaving_atom": 91}], "imaginary_modes_counted_as_real_per_cm": ["31i"]}, {"point": "intermediate 5", "what": "an adduct", "molecules": "Si₃H₁₆PN₄O₄⁺ + 4 H₂O", "free_energy_at_25_C_kJ_per_mol": {"ωB97M-V": -55.9, "PBE0-D3(BJ)": -65.0, "r²SCAN-D4": -61.9, "LC-ωPBE-D3(BJ)": -69.0, "ωB97M-V in C-PCM": -39.6}, "energy_without_thermal_terms_by_ωB97M-V_kJ_per_mol": -174.6, "note": "It's the same molecule as intermediate 2, but for its conformer and any protons away from the centre, with a like group named as the one that leaves. So no saddle need be crossed between them.", "centre": "Si2", "centre's_charge": 1.76, "centre's_neighbours": [{"atoms": "Si2–N6", "group": "NH(Si), which leaves", "length_ang": 1.703, "bond_order": 0.86, "charge": -1.17, "hydrogen_bonds_accepted": 0}, {"atoms": "Si2–N1", "group": "NH₃", "length_ang": 1.945, "bond_order": 0.49, "charge": -0.77, "hydrogen_bonds_accepted": 0, "angle_from_the_leaving_atom": 92}, {"atoms": "Si2–N3", "group": "NH₃", "length_ang": 1.858, "bond_order": 0.56, "charge": -0.79, "hydrogen_bonds_accepted": 0, "angle_from_the_leaving_atom": 117}, {"atoms": "Si2–N4", "group": "NH₂(Si)", "length_ang": 1.942, "bond_order": 0.48, "charge": -0.94, "hydrogen_bonds_accepted": 0, "angle_from_the_leaving_atom": 95}, {"atoms": "Si2–O10", "group": "O(P)", "length_ang": 1.659, "bond_order": 0.68, "charge": -0.97, "hydrogen_bonds_accepted": 0, "angle_from_the_leaving_atom": 127}]}], "ways_into_side_wells": [{"from": "the reactants' complex", "to": "intermediate 4", "point": "saddle 5", "what": "Between the two ends of its descents, Si2–O16 forms.", "unstable_mode_per_cm": "93i", "that_mode_mostly_changes": ["Si2–O16"], "free_energy_at_25_C_kJ_per_mol": {"ωB97M-V": -13.1, "PBE0-D3(BJ)": -13.9, "r²SCAN-D4": -11.2, "LC-ωPBE-D3(BJ)": -16.3, "ωB97M-V in C-PCM": -5.3}, "energy_without_thermal_terms_by_ωB97M-V_kJ_per_mol": -116.8, "centre": "Si2", "centre's_charge": 1.76, "centre's_neighbours": [{"atoms": "Si2–N6", "group": "NH(Si), which leaves", "length_ang": 1.688, "bond_order": 0.87, "charge": -1.17, "hydrogen_bonds_accepted": 0}, {"atoms": "Si2–N1", "group": "NH₃", "length_ang": 1.817, "bond_order": 0.61, "charge": -0.8, "hydrogen_bonds_accepted": 0, "angle_from_the_leaving_atom": 118}, {"atoms": "Si2–N3", "group": "NH₃", "length_ang": 1.851, "bond_order": 0.57, "charge": -0.78, "hydrogen_bonds_accepted": 0, "angle_from_the_leaving_atom": 98}, {"atoms": "Si2–N4", "group": "NH(Si)", "length_ang": 1.687, "bond_order": 0.87, "charge": -1.18, "hydrogen_bonds_accepted": 0, "angle_from_the_leaving_atom": 124}, {"atoms": "Si2–O16", "group": "OH₂", "length_ang": 2.495, "bond_order": 0.14, "charge": -0.75, "hydrogen_bonds_accepted": 0, "angle_from_the_leaving_atom": 83}]}, {"from": "intermediate 5", "to": "an adduct", "point": "saddle 6", "what": "Between the two ends of its descents, Si2–O16 forms.", "unstable_mode_per_cm": "62i", "that_mode_mostly_changes": ["Si2–O16"], "free_energy_at_25_C_kJ_per_mol": {"ωB97M-V": -18.4, "PBE0-D3(BJ)": -17.3, "r²SCAN-D4": -16.4, "LC-ωPBE-D3(BJ)": -25.1, "ωB97M-V in C-PCM": 2.4}, "energy_without_thermal_terms_by_ωB97M-V_kJ_per_mol": -138.2, "centre": "Si2", "centre's_charge": 1.75, "centre's_neighbours": [{"atoms": "Si2–N6", "group": "NH(Si), which leaves", "length_ang": 1.705, "bond_order": 0.79, "charge": -1.21, "hydrogen_bonds_accepted": 0}, {"atoms": "Si2–N1", "group": "NH₃", "length_ang": 1.909, "bond_order": 0.54, "charge": -0.76, "hydrogen_bonds_accepted": 0, "angle_from_the_leaving_atom": 104}, {"atoms": "Si2–N3", "group": "NH₃", "length_ang": 1.909, "bond_order": 0.52, "charge": -0.75, "hydrogen_bonds_accepted": 0, "angle_from_the_leaving_atom": 99}, {"atoms": "Si2–N4", "group": "NH₂(Si)", "length_ang": 1.946, "bond_order": 0.49, "charge": -0.92, "hydrogen_bonds_accepted": 0, "angle_from_the_leaving_atom": 100}, {"atoms": "Si2–O12", "group": "O(P)", "length_ang": 1.666, "bond_order": 0.67, "charge": -0.96, "hydrogen_bonds_accepted": 0, "angle_from_the_leaving_atom": 108}, {"atoms": "Si2–O16", "group": "OH₂", "length_ang": 2.788, "bond_order": 0.09, "charge": -0.79, "hydrogen_bonds_accepted": 0, "angle_from_the_leaving_atom": 174}]}, {"from": "an adduct", "to": "an adduct", "point": "saddle 7", "what": "Between the two ends of its descents, H40 moves from O16 to O10.", "unstable_mode_per_cm": "774i", "that_mode_mostly_changes": ["O16–H40", "O10–H40"], "free_energy_at_25_C_kJ_per_mol": {"ωB97M-V": -72.5, "PBE0-D3(BJ)": -76.2, "r²SCAN-D4": -78.5, "LC-ωPBE-D3(BJ)": -85.4, "ωB97M-V in C-PCM": -62.7}, "energy_without_thermal_terms_by_ωB97M-V_kJ_per_mol": -189.7, "centre": "Si2", "centre's_charge": 1.7, "centre's_neighbours": [{"atoms": "Si2–N6", "group": "NH(Si), which leaves", "length_ang": 1.773, "bond_order": 0.69, "charge": -1.19, "hydrogen_bonds_accepted": 0}, {"atoms": "Si2–N1", "group": "NH₃", "length_ang": 1.965, "bond_order": 0.47, "charge": -0.75, "hydrogen_bonds_accepted": 0, "angle_from_the_leaving_atom": 92}, {"atoms": "Si2–N3", "group": "NH₃", "length_ang": 1.976, "bond_order": 0.47, "charge": -0.75, "hydrogen_bonds_accepted": 0, "angle_from_the_leaving_atom": 177}, {"atoms": "Si2–N4", "group": "NH₂(Si)", "length_ang": 1.965, "bond_order": 0.47, "charge": -0.92, "hydrogen_bonds_accepted": 0, "angle_from_the_leaving_atom": 92}, {"atoms": "Si2–O12", "group": "O(P)", "length_ang": 1.772, "bond_order": 0.51, "charge": -0.97, "hydrogen_bonds_accepted": 0, "angle_from_the_leaving_atom": 96}, {"atoms": "Si2–O16", "group": "OH", "length_ang": 1.777, "bond_order": 0.53, "charge": -0.78, "hydrogen_bonds_accepted": 1, "angle_from_the_leaving_atom": 92}], "other_changing_bonds": [{"atoms": "O10–H40", "length_ang": 1.2, "bond_order": 0.43}, {"atoms": "O16–H40", "length_ang": 1.218, "bond_order": 0.4}]}, {"from": "an adduct", "to": "an adduct", "point": "saddle 8", "what": "Between the two ends of its descents, Si2–O10 breaks.", "unstable_mode_per_cm": "47i", "that_mode_mostly_changes": ["Si2–O10"], "free_energy_at_25_C_kJ_per_mol": {"ωB97M-V": -31.0, "PBE0-D3(BJ)": -35.4, "r²SCAN-D4": -35.1, "LC-ωPBE-D3(BJ)": -39.5, "ωB97M-V in C-PCM": -14.0}, "energy_without_thermal_terms_by_ωB97M-V_kJ_per_mol": -147.5, "centre": "Si2", "centre's_charge": 1.75, "centre's_neighbours": [{"atoms": "Si2–N6", "group": "NH₂(Si), which leaves", "length_ang": 1.951, "bond_order": 0.49, "charge": -0.94, "hydrogen_bonds_accepted": 0}, {"atoms": "Si2–N1", "group": "NH₃", "length_ang": 1.897, "bond_order": 0.54, "charge": -0.76, "hydrogen_bonds_accepted": 0, "angle_from_the_leaving_atom": 87}, {"atoms": "Si2–N3", "group": "NH₃", "length_ang": 1.95, "bond_order": 0.47, "charge": -0.75, "hydrogen_bonds_accepted": 0, "angle_from_the_leaving_atom": 161}, {"atoms": "Si2–N4", "group": "NH(Si)", "length_ang": 1.717, "bond_order": 0.76, "charge": -1.2, "hydrogen_bonds_accepted": 0, "angle_from_the_leaving_atom": 99}, {"atoms": "Si2–O10", "group": "O(P)", "length_ang": 2.818, "bond_order": 0.08, "charge": -1.04, "hydrogen_bonds_accepted": 1, "angle_from_the_leaving_atom": 83}, {"atoms": "Si2–O16", "group": "OH", "length_ang": 1.649, "bond_order": 0.77, "charge": -0.9, "hydrogen_bonds_accepted": 0, "angle_from_the_leaving_atom": 92}]}], "net_reaction": {"about": "That bond's reaction with the neutral reagent, between separate molecules in the continuum with no explicit water, each at 1 mol/L but for water, which is pure. The form of N[Si](N)(N[SiH3])OP(=O)(O)O that is used has NH₃(Si) and O(P) in place of the named form's NH₂(Si) and OH(P), since none was found that is clearly lower by ωB97M-V. Against eight measured equilibria, ωB97M-V's net reactions are 28 kJ/mol (109%) too favourable for the four in which HF replaces a borate's OH, and 6 (47%) off on average for the rest.", "smiles": "N[Si](N)(N[SiH3])N[SiH3] + O=P(O)(O)O >> N[SiH3] + N[Si](N)(N[SiH3])OP(=O)(O)O", "free_energy_at_25_C_kJ_per_mol": {"ωB97M-V": -66.4, "PBE0-D3(BJ)": -67.9, "r²SCAN-D4": -71.6, "LC-ωPBE-D3(BJ)": -69.9, "CCSD(T)": -65.5, "ωB97M-V in C-PCM": -59.1}, "energy_without_thermal_terms_by_ωB97M-V_kJ_per_mol": -76.7}, "other_saddles_or_held_points": {"about": "These are the structures' own B3LYP-D4 energies, with no thermal terms, above the reactants' complex. None is on the paths above.", "list": [{"between": ["an adduct", "an adduct"], "is_a_saddle": true, "energy_kJ_per_mol": -34.1, "changing_bonds_ang": ["N–H 1.44", "O–H 1.11"]}, {"between": ["the products' complex", "an adduct"], "is_a_saddle": true, "energy_kJ_per_mol": -18.9, "changing_bonds_ang": ["Si–N 2.75"]}, {"between": ["intermediate 5", "intermediate 1"], "is_a_saddle": true, "energy_kJ_per_mol": -9.4, "changing_bonds_ang": ["N–H 1.29", "O–H 1.23"]}, {"between": ["an adduct", "an adduct"], "is_a_saddle": true, "energy_kJ_per_mol": -3.3, "changing_bonds_ang": ["N–H 1.38", "O–H 1.15"]}, {"between": ["the products' complex", "intermediate 2"], "is_a_saddle": true, "energy_kJ_per_mol": 4.1, "changing_bonds_ang": ["Si–N 2.64"]}, {"between": ["intermediate 1", "an adduct"], "is_a_saddle": true, "energy_kJ_per_mol": 39.0, "changing_bonds_ang": ["O–H 1.28", "O–H 1.16"]}]}, "starts_in_the_search": 9950, "series": ["Si(NH₂)–NHSiH₃, with NH₂ or NHSiH₃ on the centre, in which what changes is the number of NHSiH₃ groups on the centre", "Si(NHSiH₃)(NH₂)₂–NHSiH₃ with each etchant"], "structures_ang": {"the separate cluster": ["N -2.078 -1.458 -0.126", "Si -0.740 -0.382 -0.084", "N -0.831 1.268 -0.572", "N 0.408 -1.050 -1.188", "Si 1.712 -0.251 -1.990", "N -0.308 -0.267 1.584", "Si 0.581 0.983 2.375", "H -2.837 -1.350 0.543", "H -2.434 -1.792 -1.020", "H -0.946 1.498 -1.558", "H -1.343 1.936 0.000", "H 0.391 -2.064 -1.290", "H 2.580 0.507 -1.050", "H 2.537 -1.284 -2.667", "H 1.243 0.717 -3.017", "H -0.499 -1.092 2.153", "H 1.868 1.288 1.695", "H -0.177 2.261 2.452", "H 0.874 0.532 3.760"], "the reactants' complex": ["N 1.582 0.722 0.989", "Si 1.293 -0.195 -0.543", "N 1.109 -1.892 0.062", "N 2.614 -0.184 -1.581", "Si 3.102 1.011 -2.764", "N -0.132 0.418 -1.174", "Si -0.777 0.396 -2.795", "O -2.277 0.924 0.882", "P -1.700 1.498 2.258", "O -1.414 2.949 2.028", "O -2.875 1.294 3.337", "O -0.567 0.630 2.751", "O -0.457 -1.990 2.376", "O -2.496 -1.722 0.623", "O -1.001 -2.942 -1.419", "O 0.934 3.414 0.680", "H 1.534 1.762 0.809", "H 0.831 0.579 1.718", "H 1.988 -2.422 0.125", "H 0.457 -2.421 -0.578", "H 3.280 -0.952 -1.461", "H 2.046 2.048 -2.785", "H 3.234 0.386 -4.101", "H 4.401 1.616 -2.385", "H -0.806 0.774 -0.481", "H 0.175 -0.347 -3.651", "H -2.105 -0.261 -2.806", "H -0.932 1.777 -3.311", "H 0.641 -1.955 1.004", "H -2.422 -0.068 0.836", "H 0.715 3.612 -0.243", "H -0.330 -2.521 3.176", "H -0.515 -1.037 2.660", "H 2.488 0.518 1.431", "H -3.356 -2.094 0.873", "H -3.665 1.837 3.169", "H -1.656 -2.574 -0.782", "H -1.137 -3.901 -1.397", "H -1.864 -1.994 1.336", "H 0.059 3.308 1.135"], "saddle 1": ["N 0.351 1.133 -1.650", "Si 1.265 0.037 -0.505", "N 0.515 -1.627 -0.609", "N 2.726 -0.249 -1.371", "Si 4.218 0.639 -1.394", "N 1.772 0.679 0.969", "Si 0.992 1.408 2.350", "O -2.543 0.530 -1.153", "P -2.186 0.839 0.378", "O -2.390 2.300 0.604", "O -3.242 0.040 1.255", "O -0.791 0.285 0.643", "O -0.348 3.633 -0.639", "O -2.984 -2.607 0.954", "O -2.144 -2.043 -1.575", "O -0.548 -2.109 1.995", "H 0.210 2.106 -1.255", "H 0.862 1.244 -2.534", "H 1.140 -2.299 -1.069", "H -0.408 -1.685 -1.095", "H 2.649 -0.911 -2.148", "H 5.216 -0.162 -2.141", "H 4.683 0.861 -0.002", "H 4.090 1.973 -2.040", "H 2.784 0.609 1.095", "H 0.159 2.579 2.015", "H 0.232 0.461 3.196", "H 2.137 1.893 3.169", "H 0.322 -1.996 0.346", "H -2.458 -0.439 -1.401", "H -0.700 -1.150 1.845", "H -1.110 3.270 -0.119", "H 0.258 3.996 0.024", "H -0.601 0.812 -1.884", "H -3.611 -3.232 1.348", "H -3.211 -0.956 1.162", "H -2.465 -2.549 -2.337", "H -2.545 -2.444 -0.767", "H -2.141 -2.681 1.463", "H -0.157 -2.189 2.878"], "intermediate 1": ["N -1.241 -0.297 -1.459", "Si 0.534 -0.783 -0.773", "N 2.361 -1.097 -0.098", "N 1.008 -1.385 -2.319", "Si 0.215 -1.637 -3.843", "N -0.123 -1.712 0.520", "Si -1.698 -2.228 1.034", "O 2.098 2.185 1.212", "P 0.674 1.970 0.597", "O -0.370 1.614 1.606", "O 0.432 3.320 -0.143", "O 0.798 0.878 -0.516", "O -1.908 3.473 -1.193", "O -2.760 1.390 0.348", "O 2.745 0.101 2.606", "O 0.274 -0.117 3.639", "H -1.828 0.205 -0.767", "H -1.154 0.368 -2.235", "H 3.052 -0.581 -0.652", "H 2.638 -2.084 -0.134", "H 1.971 -1.718 -2.365", "H -0.241 -0.357 -4.447", "H -0.990 -2.497 -3.702", "H 1.189 -2.290 -4.746", "H 0.582 -2.055 1.173", "H -2.372 -1.256 1.932", "H -2.576 -2.435 -0.143", "H -1.541 -3.506 1.769", "H 2.503 -0.789 0.878", "H 1.917 -0.046 3.140", "H -0.488 3.404 -0.595", "H -1.909 3.205 -2.126", "H -2.378 2.748 -0.710", "H -1.815 -1.074 -1.802", "H -3.564 1.241 0.866", "H -2.012 1.462 0.989", "H 2.424 1.414 1.792", "H 3.486 0.128 3.230", "H -0.049 0.513 2.950", "H 0.118 0.328 4.485"], "saddle 2": ["N -1.042 -2.433 0.325", "Si -0.425 -0.735 -0.485", "N 0.839 -0.706 0.864", "N -0.036 -1.541 -1.935", "Si 0.714 -0.844 -3.342", "N -2.028 -0.008 -0.091", "Si -2.897 0.821 -1.433", "O 2.154 1.666 0.029", "P 0.912 2.101 -0.709", "O 0.017 3.093 -0.020", "O 1.298 2.768 -2.117", "O 0.096 0.809 -1.117", "O 0.073 0.720 3.274", "O 1.672 -3.474 0.751", "O -1.632 1.836 1.583", "O 2.305 2.115 2.702", "H -1.398 -2.331 1.283", "H -1.799 -2.866 -0.216", "H 0.458 -0.441 1.795", "H 1.571 0.002 0.660", "H -0.244 -2.535 -2.017", "H 2.034 -0.238 -3.040", "H -0.127 0.181 -4.004", "H 0.919 -1.968 -4.291", "H -2.677 -0.655 0.369", "H -2.540 2.251 -1.421", "H -2.551 0.198 -2.724", "H -4.336 0.643 -1.141", "H 1.300 -1.629 0.968", "H -1.841 0.916 0.802", "H 1.987 2.290 -2.609", "H -1.019 2.440 1.056", "H -0.079 0.576 4.220", "H -0.273 -3.120 0.380", "H 2.278 -3.723 0.035", "H 1.963 -3.990 1.519", "H -1.065 1.456 2.317", "H 0.900 1.269 3.195", "H 2.275 2.021 1.714", "H 2.245 3.067 2.869"], "intermediate 2": ["N 0.670 1.737 -1.318", "Si 0.687 -0.061 -0.560", "N 0.582 -1.840 0.254", "N 1.828 -0.619 -1.696", "Si 2.700 0.091 -3.038", "N 1.294 0.612 1.043", "Si 3.095 0.555 1.340", "O -3.351 0.497 -1.084", "P -2.206 0.703 -0.016", "O -1.864 2.165 0.043", "O -2.535 0.017 1.286", "O -0.964 -0.089 -0.673", "O 0.088 3.040 1.748", "O -2.875 -2.677 1.005", "O -4.113 -1.993 -1.323", "O -0.430 -0.611 2.882", "H -0.098 2.265 -0.869", "H 1.520 2.304 -1.226", "H 0.133 -2.495 -0.396", "H 0.002 -1.849 1.102", "H 2.072 -1.606 -1.605", "H 3.540 1.226 -2.583", "H 1.765 0.604 -4.070", "H 3.548 -0.981 -3.603", "H 0.791 0.115 1.828", "H 3.299 1.104 2.693", "H 3.488 -0.862 1.240", "H 3.710 1.389 0.291", "H 1.479 -2.265 0.513", "H -3.657 -0.462 -1.203", "H 0.966 1.604 1.205", "H 0.437 3.869 1.389", "H -0.719 2.844 1.211", "H 0.422 1.731 -2.314", "H -3.472 -3.005 1.694", "H -2.747 -1.716 1.205", "H -3.687 -2.433 -2.075", "H -3.693 -2.384 -0.514", "H -1.267 -0.327 2.433", "H -0.441 -0.197 3.758"], "saddle 3": ["N -0.596 -0.166 2.162", "Si 0.097 -0.942 0.526", "N 1.776 -0.658 1.069", "N -0.728 -2.431 0.744", "Si -2.201 -2.897 1.545", "N 0.858 -1.602 -1.205", "Si -0.331 -2.063 -2.502", "O -1.823 2.179 -1.390", "P -0.374 1.557 -1.258", "O 0.079 1.077 -2.602", "O 0.554 2.518 -0.538", "O -0.620 0.313 -0.290", "O 2.823 1.294 -0.159", "O -0.165 2.687 2.052", "O -2.703 2.905 0.991", "O 2.789 0.813 -2.773", "H -1.620 -0.107 2.159", "H -0.332 -0.668 3.017", "H 1.887 -0.450 2.066", "H 2.410 -1.439 0.872", "H -0.302 -3.228 0.267", "H -1.972 -3.401 2.924", "H -2.845 -3.968 0.749", "H -3.091 -1.714 1.630", "H 1.472 -2.409 -1.026", "H -0.507 -3.523 -2.346", "H -1.605 -1.362 -2.291", "H 0.280 -1.752 -3.808", "H 2.366 0.381 0.416", "H 0.212 2.727 1.135", "H 1.491 -0.882 -1.575", "H 2.025 1.909 -0.259", "H 2.985 1.001 -1.105", "H -0.286 0.819 2.271", "H -1.859 2.932 1.503", "H 0.307 3.350 2.576", "H -3.059 3.805 1.031", "H -2.204 2.498 -0.511", "H 3.005 -0.015 -3.228", "H 1.805 0.914 -2.840"], "intermediate 3": ["N -1.632 0.554 1.107", "Si -0.639 0.798 -0.588", "N -1.937 -0.006 -1.398", "N -0.432 2.481 -0.318", "Si -0.864 3.580 0.956", "N 0.412 0.850 -2.251", "Si 1.110 -0.697 -2.884", "O 2.168 -1.828 0.995", "P 1.760 -0.314 1.007", "O 1.225 0.057 2.435", "O 2.889 0.568 0.632", "O 0.538 -0.254 0.029", "O 2.781 2.276 -1.496", "O -0.436 -1.681 3.369", "O -1.731 -2.801 -0.734", "O 0.043 -3.315 1.211", "H -1.830 -0.444 1.241", "H -1.115 0.833 1.947", "H -2.877 0.063 -1.011", "H -2.002 0.038 -2.414", "H 0.068 2.970 -1.060", "H -0.328 4.911 0.591", "H -2.337 3.670 1.135", "H -0.296 3.150 2.260", "H 1.234 1.471 -2.074", "H 2.363 -0.941 -2.151", "H 0.132 -1.780 -2.688", "H 1.376 -0.486 -4.323", "H -1.776 -1.847 -0.997", "H -0.616 -3.139 0.481", "H -0.127 1.327 -2.986", "H 2.899 1.678 -0.718", "H 3.539 2.094 -2.071", "H -2.542 1.026 1.143", "H -0.154 -2.088 4.202", "H -0.343 -2.386 2.683", "H 1.384 -2.472 1.055", "H -2.630 -3.023 -0.447", "H 0.143 -4.277 1.269", "H 0.578 -0.614 2.859"], "saddle 4": ["N 2.302 -0.471 0.228", "Si 0.620 -0.494 0.449", "N 0.523 0.585 1.956", "N -0.149 -1.933 0.889", "Si 0.556 -3.479 1.256", "N 0.878 -1.555 -2.039", "Si -0.569 -2.448 -2.434", "O -2.126 1.483 -1.882", "P -0.672 1.686 -1.372", "O 0.311 1.836 -2.472", "O -0.747 2.905 -0.385", "O -0.374 0.430 -0.473", "O 2.845 2.053 -1.194", "O -2.327 0.904 2.304", "O -3.691 0.583 -0.078", "O 1.508 3.179 0.883", "H 2.888 -0.274 1.041", "H 2.755 -1.136 -0.391", "H 0.932 1.524 1.794", "H -0.475 0.734 2.212", "H -1.163 -1.877 1.005", "H 1.146 -3.519 2.620", "H 1.637 -3.776 0.286", "H -0.513 -4.500 1.170", "H 1.738 -2.097 -2.147", "H -0.503 -3.749 -1.729", "H -1.752 -1.679 -1.990", "H -0.717 -2.719 -3.890", "H 0.991 0.184 2.777", "H -2.674 0.304 2.984", "H 1.001 -0.677 -2.547", "H 2.782 1.167 -0.770", "H 2.133 2.900 0.161", "H 2.071 2.061 -1.797", "H -3.237 0.698 0.793", "H -2.520 1.794 2.641", "H -4.525 1.072 -0.002", "H -2.795 1.148 -1.171", "H 1.801 4.049 1.193", "H 0.111 3.103 0.122"], "the products' complex": ["N 1.565 -1.361 -0.211", "Si 1.814 0.297 -1.016", "N 3.156 -0.583 -2.199", "N 0.879 0.695 -2.388", "Si -0.669 1.492 -2.368", "N -1.736 -1.574 1.440", "Si -2.447 -2.836 2.529", "O 1.767 2.072 1.977", "P 0.485 1.185 1.588", "O 0.608 1.001 0.025", "O -0.741 1.993 1.913", "O 0.576 -0.181 2.231", "O -3.100 0.879 1.141", "O -0.898 -2.472 -1.167", "O -1.067 4.491 0.849", "O 3.028 1.163 -0.271", "H 0.740 -1.843 -0.631", "H 1.321 -1.217 0.789", "H 3.946 -1.005 -1.696", "H 3.568 0.087 -2.860", "H -2.271 1.354 1.406", "H -0.621 2.862 -1.807", "H -1.712 0.720 -1.648", "H -1.081 1.595 -3.794", "H -0.928 3.597 1.245", "H -2.697 -2.172 3.822", "H -3.692 -3.296 1.884", "H -1.441 -3.910 2.634", "H 2.749 -1.331 -2.772", "H -0.845 -1.158 1.817", "H 3.958 1.056 -0.516", "H -3.200 1.066 0.195", "H 2.503 1.892 1.346", "H 2.351 -2.018 -0.250", "H -1.314 -2.003 -1.908", "H -0.985 -3.415 -1.381", "H -1.503 -1.940 0.491", "H -0.919 5.108 1.580", "H 1.219 0.455 -3.318", "H -2.367 -0.746 1.296"], "intermediate 4": ["N -0.564 -2.476 2.156", "Si 0.201 -1.277 0.773", "N -1.306 -1.638 -0.253", "N 0.096 0.083 1.868", "Si 1.524 0.895 2.514", "N 1.547 -2.311 0.590", "Si 2.911 -2.145 -0.482", "O -0.036 4.402 0.591", "P -0.344 3.055 -0.224", "O 0.935 2.263 -0.387", "O -1.094 3.476 -1.444", "O -1.316 2.199 0.724", "O -0.043 -0.553 -2.958", "O -3.024 0.478 -0.732", "O -1.844 1.454 -3.065", "O 0.791 -0.217 -0.582", "H -0.680 -3.446 1.838", "H 0.048 -2.516 2.979", "H -1.943 -0.800 -0.391", "H -1.036 -1.918 -1.206", "H -0.846 1.429 1.165", "H 1.892 0.286 3.817", "H 1.228 2.330 2.733", "H 2.638 0.730 1.561", "H -0.674 0.202 -3.101", "H 3.784 -3.314 -0.207", "H 2.514 -2.179 -1.911", "H 3.687 -0.906 -0.242", "H -1.909 -2.393 0.094", "H 1.601 -3.136 1.186", "H 0.517 -0.380 -1.562", "H 0.641 -0.467 -3.640", "H 0.482 4.265 1.403", "H -1.484 -2.179 2.504", "H -2.612 1.169 -0.175", "H -2.770 0.746 -1.643", "H -1.555 2.258 -2.555", "H -2.250 1.778 -3.883", "H -0.572 -0.070 2.630", "H 0.863 0.824 -0.482"], "intermediate 5": ["N -1.449 -0.099 2.408", "Si -0.028 -0.685 1.216", "N -1.089 -2.152 0.799", "N 1.242 -1.212 -0.156", "Si 2.431 0.074 -0.666", "N 1.072 -0.872 2.502", "Si 2.607 -1.684 2.675", "O -1.305 1.205 -1.925", "P -1.428 1.510 -0.455", "O -0.276 0.674 0.298", "O -2.745 1.196 0.197", "O -1.054 3.009 -0.135", "O 1.039 3.945 -1.375", "O 0.402 2.492 -3.577", "O -3.477 -1.364 -0.384", "O -0.467 -1.334 -2.405", "H -1.145 0.707 2.966", "H -2.252 0.244 1.852", "H -1.986 -1.885 0.298", "H -0.634 -2.858 0.210", "H 1.709 -2.113 0.012", "H 1.855 0.730 -1.850", "H 3.684 -0.633 -1.000", "H 2.628 1.013 0.451", "H 0.729 -0.551 3.409", "H 3.652 -1.042 1.840", "H 2.981 -1.607 4.103", "H 2.508 -3.100 2.240", "H -0.261 2.002 -3.025", "H -1.224 -1.927 -2.285", "H 0.653 -1.386 -1.011", "H -0.121 2.993 -4.221", "H 0.933 3.475 -2.243", "H -0.219 3.366 -0.591", "H -1.792 -0.798 3.076", "H 1.875 3.622 -1.005", "H -3.485 -1.487 -1.346", "H -3.340 -0.393 -0.248", "H -0.837 -0.421 -2.299", "H -1.386 -2.652 1.648"], "saddle 5": ["N -0.997 -0.231 -0.779", "Si 0.427 -1.124 -0.088", "N 1.648 -0.403 -1.278", "N 0.358 -2.757 -0.502", "Si -0.935 -3.925 -0.543", "N 1.111 -0.552 1.346", "Si 1.016 -1.104 2.996", "O 0.111 4.432 0.097", "P 0.389 2.878 0.386", "O 1.371 2.318 -0.602", "O -0.969 2.242 0.467", "O 1.137 2.831 1.804", "O -0.245 0.091 -3.461", "O 0.775 2.598 -3.271", "O -2.331 0.737 2.296", "O -1.497 -1.663 1.407", "H -0.898 -0.109 -1.816", "H -1.074 0.732 -0.359", "H 1.714 0.629 -1.114", "H 1.369 -0.529 -2.263", "H 0.587 3.103 2.559", "H -1.243 -4.494 0.792", "H -2.160 -3.300 -1.091", "H -0.484 -5.022 -1.432", "H -1.872 -0.834 1.815", "H 0.813 -2.570 3.037", "H -0.059 -0.444 3.773", "H 2.316 -0.764 3.623", "H 2.591 -0.795 -1.169", "H -1.803 1.347 1.726", "H -0.801 -0.071 -4.237", "H 0.051 1.036 -3.518", "H 0.913 4.968 -0.021", "H -1.888 -0.705 -0.601", "H 0.987 2.562 -2.306", "H 0.147 3.331 -3.362", "H 1.796 0.195 1.220", "H -2.003 0.887 3.196", "H 1.266 -3.146 -0.772", "H -1.632 -2.377 2.046"], "saddle 6": ["N -0.118 -2.582 0.554", "Si 0.140 -0.697 0.396", "N 0.296 -1.007 -1.482", "N -0.643 -0.595 2.174", "Si -0.510 1.035 2.991", "N 1.787 -0.461 0.772", "Si 3.001 -1.372 1.590", "O -2.539 2.261 -0.285", "P -0.991 2.088 -0.680", "O -0.172 3.236 -0.183", "O -0.995 1.797 -2.156", "O -0.548 0.798 0.137", "O -2.411 -0.416 -2.748", "O 1.577 1.254 -2.858", "O 2.481 2.263 -0.370", "O -2.500 -1.369 -0.199", "H 0.480 -3.144 -0.065", "H 0.025 -2.968 1.494", "H 0.843 -1.844 -1.710", "H -0.592 -1.091 -1.995", "H -1.641 -0.848 2.130", "H -1.678 1.831 2.576", "H 0.777 1.642 2.624", "H -0.565 0.740 4.439", "H -2.003 0.483 -2.653", "H 2.357 -2.577 2.170", "H 4.093 -1.806 0.679", "H 3.619 -0.578 2.683", "H 0.808 -0.228 -1.938", "H 2.114 0.458 0.432", "H -3.150 -0.902 0.346", "H -3.138 -0.331 -3.382", "H -2.689 2.576 0.622", "H -1.095 -2.789 0.296", "H 1.820 1.236 -3.795", "H 0.650 1.594 -2.815", "H 2.370 1.941 -1.288", "H 1.618 2.697 -0.191", "H -0.237 -1.300 2.802", "H -2.641 -1.022 -1.114"], "saddle 7": ["N -0.137 -2.662 0.360", "Si 0.271 -0.742 0.434", "N -1.682 -0.481 0.285", "N 0.020 -0.829 2.381", "Si -0.029 0.744 3.304", "N 2.010 -1.053 0.581", "Si 3.096 -1.622 -0.623", "O 2.362 2.552 0.221", "P 0.887 2.186 -0.273", "O 0.980 1.613 -1.708", "O 0.060 3.414 -0.113", "O 0.375 1.018 0.622", "O -1.868 -0.985 -2.709", "O -1.766 1.721 -2.860", "O -2.483 2.357 -0.242", "O 0.377 -0.683 -1.339", "H 0.024 -3.029 -0.584", "H 0.497 -3.184 0.975", "H -1.925 0.521 0.206", "H -2.065 -0.919 -0.562", "H -0.814 -1.375 2.637", "H -0.252 0.336 4.711", "H -1.176 1.531 2.824", "H 1.277 1.407 3.177", "H -1.926 -0.011 -2.898", "H 4.389 -1.944 0.039", "H 2.582 -2.855 -1.276", "H 3.396 -0.652 -1.714", "H -2.244 -0.848 1.059", "H 2.474 -0.685 1.410", "H -0.419 -0.909 -1.899", "H -1.844 -1.429 -3.570", "H 3.001 1.821 0.151", "H -1.089 -2.945 0.616", "H -2.170 1.974 -1.999", "H -0.810 1.806 -2.686", "H -3.222 2.906 0.060", "H -1.665 2.889 -0.099", "H 0.793 -1.396 2.755", "H 0.715 0.444 -1.654"], "saddle 8": ["N -1.412 -0.860 -1.262", "Si 0.038 0.363 -1.231", "N -1.350 1.716 -1.021", "N 0.385 0.591 -2.897", "Si 1.664 1.553 -3.564", "N 1.180 -1.181 -0.891", "Si 1.597 -2.245 -2.299", "O 0.733 -0.669 3.162", "P -0.361 -1.318 2.189", "O -0.971 -0.222 1.334", "O 0.219 -2.460 1.402", "O -1.410 -1.899 3.224", "O -2.653 -0.021 4.590", "O -2.106 1.825 2.656", "O 2.661 0.531 1.694", "O 1.004 1.357 -0.337", "H -1.194 -1.813 -1.573", "H -1.742 -0.924 -0.283", "H -0.914 2.641 -1.095", "H -2.102 1.693 -1.718", "H -1.910 -1.205 3.763", "H 1.435 3.015 -3.415", "H 1.763 1.238 -5.010", "H 2.943 1.226 -2.891", "H 3.115 1.279 2.115", "H 0.339 -2.554 -3.006", "H 2.190 -3.473 -1.727", "H 2.570 -1.534 -3.146", "H -1.796 1.686 -0.097", "H 2.071 -0.824 -0.525", "H -2.566 0.733 3.951", "H -3.606 -0.178 4.677", "H 1.465 -0.210 2.669", "H -2.199 -0.553 -1.846", "H -1.682 1.102 2.121", "H -2.877 2.104 2.139", "H 0.816 -1.760 -0.088", "H 3.367 -0.095 1.460", "H -0.337 0.315 -3.565", "H 1.634 1.033 0.343"]}, "run_times": ["search by a learned potential (OrbMol-v2) plus a model of solvation (40 atoms): 1,354 s on 32 vCPUs (AMD EPYC).", "convergence of saddles, with the descents to their ends, by B3LYP-D4 in C-PCM water, in PySCF, 31 runs (40 atoms): 236 to 2,607 s each on 16 vCPUs (AMD EPYC, Intel Xeon).", "relaxation of the lowest candidates by B3LYP-D4 in C-PCM water, in PySCF, 8 runs (40 atoms): 499 to 1,580 s each on 16 vCPUs (AMD EPYC, Intel Xeon).", "vibrations by B3LYP-D4 in C-PCM water, in PySCF, 32 runs (40 atoms): 815 to 2,642 s each on 32 vCPUs (AMD EPYC, Intel Xeon).", "def2-TZVPD single points in PySCF, in four functionals in SMD water, and in ωB97M-V also in C-PCM and a vacuum, 19 runs (40 atoms): 1,267 to 2,412 s each on 8 vCPUs (AMD EPYC, Intel Xeon).", "search by a learned potential (OrbMol-v2) plus a model of solvation, 6 runs (19 to 21 atoms): 123 to 1,065 s each on 16 vCPUs (AMD EPYC, Intel Xeon).", "relaxation of the lowest candidates by B3LYP-D4 in C-PCM water, in PySCF, 5 runs (19 to 21 atoms): 169 to 379 s each on 8 vCPUs (AMD EPYC).", "vibrations by B3LYP-D4 in C-PCM water, in PySCF, 5 runs (19 to 21 atoms): 234 to 379 s each on 16 vCPUs (AMD EPYC, Intel Xeon).", "def2-TZVPD single points in PySCF, in four functionals in SMD water, and in ωB97M-V also in C-PCM and a vacuum, 7 runs (7 to 21 atoms): 45 to 644 s each on 4 vCPUs (AMD EPYC, Intel Xeon).", "search by a learned potential (OrbMol-v2) plus a model of solvation, 2 runs (7 to 8 atoms): 22 to 161 s each on 4 vCPUs (AMD EPYC).", "relaxation of the lowest candidates by B3LYP-D4 in C-PCM water, in PySCF, 2 runs (7 to 8 atoms): 19 to 66 s each on 4 vCPUs (AMD EPYC).", "vibrations by B3LYP-D4 in C-PCM water, in PySCF, 2 runs (7 to 8 atoms): 32 to 79 s each on 4 vCPUs (AMD EPYC)."]}